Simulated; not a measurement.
{"material": "Au₉In₄ with Co on 7 of 36 Au sites and Pb on 3 of 16 In sites", "family": "alloyed compounds of solder joints and wire bonds", "design": {"compound": "Au9In4", "pad_additive": "Co", "pad_percent": 20, "solder_additive": "Pb", "solder_percent": 20}, "method": "r²SCAN with PAW at 550 eV and 0.25 eV of Methfessel–Paxton smearing, on a k-mesh that stands for a block about 54 Å wide (80 Å for cells of up to eight atoms). The cell and atoms are relaxed within their starting symmetry, from a measured structure or a listed one that a learned potential may have relaxed. Additives sit where the learned potential PET-MAD, by relaxing candidates, finds them lowest. The elements and rivals were relaxed beforehand in the same way. Where a crystal has no moments and its bands overlap by under 0.4 eV, its gap is given too, in r²SCAN and HSE06, without spin–orbit coupling.", "check_against_measurements": {"summary": "For plain compounds the change of volume passed its check against diffraction, where differences between two missed by 1.6 percentage points (root mean square, 106 crystals), or 2.1 for those of Fe and Co (19). So did an additive's effect on it in alloys without Fe or Co, missing by 0.8 in 10 series. The heat was compared with calorimetry on 52 crystals, and on 11 additions, whose effects it missed by 3.7 kJ for each mole of atoms, against a bar of 2.5, and the energy above rivals is unchecked.", "properties": {"change of volume": {"bar": "missed, with an error in an additive's effect of 1.01 percentage points in alloys with Fe or Co, the only ones that missed, against a bar of 1 and 1.7 for predicting no change", "least_change_taken_as_resolved": "2.2 percentage points"}, "heat of reaction": {"bar": "missed, with an error in a change of 11 kJ for each mole of atoms, against a bar of 8 and 27 for predicting no change", "least_change_taken_as_resolved": "11.1 kJ/mol of atoms"}}}, "no_result": "The crystal did not come to rest.", "run_times": ["search of arrangements with the learned potential PET-MAD (52 atoms): 811 s on 16 vCPUs (AMD EPYC).", "r²SCAN relaxation of the cell (52 atoms): 8,853 s on 16 vCPUs (Intel Xeon).", "r²SCAN relaxation of the cell, 2 runs (52 atoms): 13,956 to 15,128 s each on 60 vCPUs (Intel Xeon)."]}